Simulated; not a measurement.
{"formula": "ZnWO4", "space_group": "P2/c", "property": "sound speeds, the Debye temperature, and rough estimates of the thermal conductivity", "method": {"name": "Christoffel's equation for sound, starting from the crystal as relaxed in r²SCAN", "program": "VASP 6.6.1", "run_in": "r²SCAN", "by_quantity": ["Debye temperature, longitudinal speed of sound, transverse speed of sound: r²SCAN, from the elastic constants"], "in_general": "The elastic constants, from strained cells in the ground state's own method, give the speeds and the Debye temperature. Cahill's model gives the conductivity of a glass, and Slack's formula a rough one for the crystal, with no scattering calculated and the anharmonicity guessed from Poisson's ratio. In our test on 51 measured crystals, with r²SCAN's elastic constants, Slack's was typically off by a factor of 2.6, either way. The ground state's own program gives the stresses. Our own scripts fit the elastic constants to them, and apply the published formulas."}, "structure": {"cell": {"a": 4.678, "b": 5.723, "c": 4.919, "beta": 90.57}, "sites": [["Zn", "2e", 0, 0.1784, 0.25], ["W", "2f", 0.5, 0.6822, 0.25], ["O", "4g", 0.2435, 0.1241, 0.5974], ["O", "4g", 0.2835, 0.3941, 0.0639]], "relaxed_in": "r²SCAN", "starting_structure": "a measured one from the Crystallography Open Database"}, "values": {"longitudinal_sound_speed_of_a_polycrystal_in_km/s": 5.48, "shear_sound_speed_of_a_polycrystal_in_km/s": 2.67, "Debye_mean_of_the_sound_speeds_in_km/s": 2.97, "highest_sound_speed_in_any_direction_in_km/s": 6.25, "lowest_sound_speed_in_any_direction_in_km/s": 1.85, "acoustic_impedance_of_a_polycrystal_in_MRayl": 43.3, "Debye_temperature_from_the_elastic_constants_in_K": 398, "least_lattice_thermal_conductivity_at_300_K_by_Cahill's_model_in_W/(m_K)": 1.06, "lattice_thermal_conductivity_at_300_K_by_Slack's_formula_in_W/(m_K)": 3.2}, "notes_on_the_results": {"notes": ["Sound, from the elastic constants by VASP's r²SCAN: in a polycrystal 5.48 km/s lengthwise and 2.67 in shear, from a bulk modulus of 162 GPa, a shear modulus of 56.3 GPa and a density of 7.90 g/cm³. Its acoustic impedance is 43.3 MRayl.", "The three waves' speeds in km/s are 5.53, 3.04 and 1.87 along a; 5.27, 2.93 and 1.85 along b; 6.19, 3.05 and 2.92 along c. Over all directions they range from 1.85 to 6.25.", "Debye temperature: 398 K, from a mean speed of 2.97 km/s, which is over the single crystal's directions and weights the slowest waves most.", "Cahill's model gives 1.06 W/(m K) at 300 K for the conductivity that its lattice would have as a glass, which is roughly the least that it could have.", "Slack's formula gives 3.2 W/(m K) at 300 K, for 12 atoms in the primitive cell and a Grüneisen parameter of 2.09, which is only guessed from Poisson's ratio, 0.34. No scattering of phonons was calculated."]}, "run_times": {"this_calculation": ["The learned potential PET-OMat, finite-difference Hessian to precondition DFT's relaxation, 9 runs (12 atoms): 8 to 12 s each on 4 vCPUs (AMD EPYC), summing to 93 s.", "VASP, r²SCAN relaxation in a fixed cell for the elastic constants, 9 runs (12 atoms, 150 k-points): from 3.0 min (2 steps) to 14 min (5 steps) on 16 vCPUs, summing to 77 min.", "Together these used 21 vCPU-hours."]}}